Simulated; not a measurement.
{"formula": "Y2Pt3GaSn4", "space_group": "P-4m2", "property": "optical response and colour of a metal", "method": {"name": "r²SCAN", "program": "dft", "known_error": "In our tests on 21 metals, its reflectance near 633 nm missed the measured one by 4 percentage points in the median, but by 19 to 28 in copper, TiN and AuAl₂, and in an earlier test by 38 in VN."}, "notes": ["The spectrum is that of independent particles, without local fields or spin–orbit coupling. The free electrons' damping isn't calculated, but taken as 0.1 eV. The transitions between bands are smeared by 0.1 eV, and their lifetimes, which would smooth peaks and dips, are left out.", "A reflectance is a flat surface's at normal incidence, and the colour is that of its mirror reflection in daylight. They and ε are means over polarisations. The film is free-standing and has that mean ε, and the sunlight is AM1.5G. The sphere is far smaller than the wavelength, and a value for a range is a mean over photon energy.", "The lowest plasmon is taken as the first energy at which ε₁ rises through zero with an ε₂ under 2, or under 5 if that zero is sharp. The strongest peak of energy loss can lie far higher. Over 8 eV ε₁ often grazes zero, so the plasmon can be many eV wide, and another zero could have counted. Its energy hasn't been tested against measurement.", "The remaining notes are on the crystal's structure and ground state.", "r²SCAN puts grey tin, the reference for Sn, about 0.1 eV per atom too far below white tin, the metal (against the real difference in Mehl et al., arXiv:2010.07168). So a metal's formation energy can be about 0.1 eV too high for each Sn atom, as our fit to measured intermetallics also finds, with a wide scatter. That changes its energy above the hull only where elemental Sn is a competing phase."], "values": {"unscreened_plasma_energy_of_free_electrons_eV": 4.02, "least_unscreened_plasma_energy_over_polarisations_eV": 2.36, "polarisation_of_plasmon_and_onset": "across c", "lowest_plasmon_eV": 14.26, "interband_onset_eV": null, "reflectance_percent": {"450 nm": 51, "550 nm": 53, "633 nm": 52, "650 nm": 52}, "permittivity_at_633_nm": {"ε1": 3.2, "ε2": 21}, "interband_ε2": {"0.5 eV": 38, "0.75 eV": 29, "1 eV": 24, "1.25 eV": 21, "1.5 eV": 27, "2 eV": 21, "3 eV": 15, "5 eV": 7.8}, "colour_CIELAB": {"L*": 78, "a*": 0, "b*": 1, "C*": 1}, "sunlight_absorbed_by_an_opaque_piece_percent": 45, "daylight_through_a_10_nm_film_percent": 22, "width_of_hyperbolic_range_eV": 0.0, "absorption_of_a_small_sphere_in_water_um2_per_um3": {"400 to 700 nm": 14, "700 to 1350 nm": 5.4}, "mean_interband_ε2_from_800_to_2500_nm": 26}, "structure": {"cell": {"a": 4.31, "c": 11.662}, "sites": [["Y", "2g", 0, 0.5, 0.2437], ["Pt", "1a", 0, 0, 0], ["Pt", "2g", 0, 0.5, 0.6405], ["Ga", "1b", 0.5, 0.5, 0], ["Sn", "1c", 0.5, 0.5, 0.5], ["Sn", "1d", 0, 0, 0.5], ["Sn", "2g", 0, 0.5, 0.8602]], "relaxed_in": "r²SCAN", "starting_structure": "a guess, made by putting other elements into a known structure and scaling its cell"}, "ground_state": {"method": "r²SCAN", "program": "dft", "energy_above_hull_meV_per_atom": 145, "magnetic_order": "none"}, "notes_on_the_results": {"notes": ["The free electrons' plasma energy is 4.02 eV (4.6 across c and 2.4 along c). The plasmon is given for light polarised across c, where the crystal conducts best. That polarisation's ε₁ first rises through zero at 1.16 eV, but with an ε₂ of 20 that is too damped to count as a plasmon. The lowest zero that is sharp, or has little loss, is the plasmon at 14.26 eV.", "Up to 8 eV, the mean ε₂ of the transitions between bands has a local peak of 27 at 1.5 eV. For light polarised across c, the ε₂ of the transitions between bands is already over 1 at 0.3 eV, the lowest energy that is looked at, so no onset is given. A clear window, in which it stays under 1 just above the plasmon, is looked for only where the plasmon lies under 5 eV.", "At 633 nm, depending on the polarisation, it reflects 52% across c and 54% along c, a contrast of 2 points.", "The absorption of a small sphere of it in water has no strong, clear peak between 0.5 and 5 eV, but rises to 58 μm² per μm³ by 5 eV. The sphere's plasmon needs ε₁ near −3.5 and a small ε₂.", "From 4.79 eV to 5.68 eV, ε₁ is negative for one polarisation and positive for another, and that is the widest of several such stretches. But to count as hyperbolic it has to be larger in size than ε₂ in both, and no such range is 0.05 eV wide. Within that stretch it comes nearest at 5.24 eV, where ε is 0.86 + 7.8i across c and −2.0 + 7.9i along c."]}, "run_times": {"this_property": ["r²SCAN single point with independent-particle optics (10 atoms, 294 k-points, 147-point k-mesh for the optics, 161 bands, k·p interpolation between the k-points): 1.9 min on 4 vCPUs (AMD EPYC)."]}}